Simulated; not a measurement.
{"formula": "MgZnV2O6", "space_group": "Cm", "property": "effective masses", "method": {"name": "r²SCAN+U without spin–orbit coupling or phonons, as the bare bands' conductivity masses, averaged over each edge's carriers at 300 K", "program": "The DFT code and BoltzTraP2 26.3.1"}, "notes": ["A carrier's mass is the harmonic mean over directions.", "The distance to the next band is the least at one k-point, among the states within 0.1 eV of the edge.", "A density-of-states mass is that of one band with both spins which would hold as many carriers.", "The moments are held in their order, which a real crystal may have lost at 300 K. Another order, even of nearly the same energy, can halve or double a heavy mass.", "Values are capped at 50 mₑ. A heavier mass is only rough, and the interpolation's noise can make it far too light.", "These masses can depend strongly on the U, and with the same U two codes differed by a quarter in one of our tests. Real carriers in such a crystal may hop as small polarons, which are left out.", "Coordinates of k are in the reciprocal axes of the conventional cell.", "The remaining notes are on the crystal's structure and ground state.", "r²SCAN+U can choose the wrong magnetic order, or give one to a crystal that really has none.", "A U can give moments to a compound with one d electron that really has none, as it does the metal SrVO₃, and VO₂, whose ions really pair."], "caution": "Some of these results are doubtful; see the notes after them.", "structure": {"cell": {"a": 10.297, "b": 3.754, "c": 6.924, "beta": 101.51}, "sites": [["Mg", "2a", 0, 0, 0], ["Zn", "2a", 0.2764, 0, 0.7644], ["V", "2a", 0.347, 0, 0.2257], ["V", "2a", 0.9417, 0, 0.5611], ["O", "2a", 0.0836, 0, 0.7353], ["O", "2a", 0.1847, 0, 0.1549], ["O", "2a", 0.4026, 0, 0.5068], ["O", "2a", 0.4297, 0, 0.0056], ["O", "2a", 0.8165, 0, 0.7155], ["O", "2a", 0.9097, 0, 0.2721]], "relaxed_in": "r²SCAN+U (U = 1 eV on V)", "starting_structure": "a calculated one from the Materials Project"}, "values": {"electron_mass_mₑ": 6.7, "electron_masses_by_direction_mₑ": {"along b": 2.4, "at 4° from the normal to the ab plane": 34, "at 4° from a": "over 50"}, "electron_density_of_states_mass_mₑ": 11, "effective_density_of_conduction_states_at_300_K_per_cm3": 9.7e+20, "conduction_bottom_at": "near k = (0.94, 0.33, −0.5)", "distance_to_the_next_conduction_band_of_its_spin_eV": 0.25, "distance_to_the_conduction_bottom_of_the_other_spin_eV": 0.72, "hole_mass_mₑ": 4.5, "hole_masses_by_direction_mₑ": {"along b": 1.7, "at 2° from c": 13, "at 2° from the normal to the bc plane": "over 50"}, "hole_density_of_states_mass_mₑ": 5.7, "effective_density_of_valence_states_at_300_K_per_cm3": 3.4e+20, "valence_top_at": "near k = (0.04, 0.49, −0.5)", "distance_to_the_next_valence_band_of_its_spin_eV": 0.08, "distance_to_the_valence_top_of_the_other_spin_eV": 1.56}, "ground_state": {"method": "r²SCAN+U", "program": "dft", "energy_above_hull_meV_per_atom": 59, "magnetic_order": "ferromagnetic", "kind_of_order_is_decided_in_this_method": false}, "notes_on_the_results": {"notes": ["Electrons, whose edge lies at a point near k = (0.94, 0.33, −0.5): 2.40 mₑ along b, 33.8 at 4° from the normal to the ab plane and 210 at 4° from a, with a harmonic mean of 6.66. Their density-of-states mass, that of one band with both spins which would hold as many carriers as all their valleys do, is 11.4 mₑ. At the edge's own wavevector, the next band of its spin lies 0.43 eV higher. Among the states within 0.1 eV of the edge, that vertical distance falls to about 0.25 eV. The other spin's edge lies about 0.72 eV higher.", "Holes, whose edge lies at a point near k = (0.04, 0.49, −0.5): 1.70 mₑ along b, 12.8 at 2° from c and 250 at 2° from the normal to the bc plane, with a harmonic mean of 4.46. Their density-of-states mass, that of one band with both spins which would hold as many carriers as all their valleys do, is 5.68 mₑ. At the edge's own wavevector, the next band of its spin lies 0.16 eV lower. Among the states within 0.1 eV of the edge, that vertical distance falls to about 0.08 eV. The other spin's edge lies about 1.56 eV lower.", "The gap of these bands, 1.54 eV, is well under HSE06's, 3.18, but HSE06 can overstate the gaps of such compounds, so either may be the nearer.", "The remaining notes are on the crystal's structure and ground state.", "Learned potentials relaxed some other structures of this formula and put them higher, and DFT didn't calculate them, so one may still be lower.", "The magnetic order is undecided, since the lowest states are too close to rank with confidence."], "on_the_method": {"known_error": "We have no test on magnets or on bands as narrow as its electrons' and holes', whose masses depend strongly on the functional and the U, and whose real carriers often hop as small polarons."}}, "run_times": {"this_property": ["r²SCAN+U single point with band energies, 5 runs (10 atoms, 300 k-points, spin-polarised): from 14 s (bands at 2 k-points) to 44 s (bands at 121 k-points) on 16 vCPUs, summing to 2.4 min.", "BoltzTraP2, band interpolation and Boltzmann transport (10 atoms, 4 bands, 386 irreducible k-points): 3 s on 4 vCPUs (AMD EPYC).", "Together these used 39 vCPU-minutes."]}}